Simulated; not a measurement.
{"formula": "Cs2AuZnO", "space_group": "P2_1/m", "property": "relaxed structure and formation energy", "method": {"name": "r²SCAN+rVV10", "program": "dft"}, "notes": ["The values with spin–orbit coupling rest on a further run, with no atom moved. All the others leave it out.", "The hull is built from a list of measured and predicted phases of these elements, in the same method. Most of those were relaxed by a learned potential and then loosely by DFT, which in a few left the potential's cell as it was.", "In our tests the cohesive energies of 22 transition metals missed by 0.4 eV per atom on average, and a compound carries its elements' errors in proportion.", "The states at the Fermi level are averaged over about 0.1 eV.", "A label such as Cs1 counts that element's sites, in the structure's order.", "The formation energy is relative to bcc Cs, fcc Au, hcp Zn and O₂ molecules.", "Our list of phases has no other structure of this formula, so none was compared."], "caution": "Some of these results are doubtful; see the notes after them.", "structure": {"cell": {"a": 6.938, "b": 4.699, "c": 8.804, "beta": 105.28}, "sites": [["Cs", "2e", 0.0691, 0.25, 0.3421], ["Cs", "2e", 0.2447, 0.25, 0.9749], ["Au", "2e", 0.5755, 0.25, 0.3857], ["Zn", "2e", 0.5616, 0.25, 0.6886], ["O", "2e", 0.8136, 0.25, 0.829]], "relaxed_in": "r²SCAN+rVV10", "before_relaxation": {"source": "a calculated one from the Alexandria database", "space_group": "P2_1/m", "cell": {"a": 7.384, "b": 4.715, "c": 10.204, "beta": 110.01}, "sites": [["Cs", "2e", 0.1647, 0.25, 0.3657], ["Cs", "2e", 0.2057, 0.25, 0.9696], ["Au", "2e", 0.6299, 0.25, 0.2986], ["Zn", "2e", 0.5238, 0.25, 0.7439], ["O", "2e", 0.7925, 0.25, 0.8223]]}}, "values": {"formation_energy_eV_per_atom": -0.855, "energy_above_hull_meV_per_atom": 31, "cohesive_energy_eV_per_atom": 2.84, "band_gap_eV": 0.0, "states_at_fermi_level_per_eV_per_atom": 0.11, "unenhanced_sommerfeld_coefficient_mJ_per_K2_per_mol_of_atoms": 0.25, "density_g_per_cm3": 6.53, "volume_Å3_per_atom": 27.69, "magnetic_order": "none", "formation_energy_with_spin_orbit_eV_per_atom": -0.848, "band_gap_with_spin_orbit_eV": 0.0, "states_at_fermi_level_with_spin_orbit_per_eV_per_atom": 0.12, "dimensions_of_bonding": 3, "is_polar": false, "nearest_neighbours_Å": {"Zn–O": 1.86, "Au–Zn": 2.55, "Cs–O": 2.93}, "neighbours": {"Cs1": "2 O at 3.02 Å (102° apart) [1 more O at 4.40 Å]", "Cs2": "3 O (1 at 2.93 and 2 at 3.01 Å) [CsO₃, with angles of 89 and 103°]", "Au": "3 Zn (2 at 2.55 and 1 at 2.69 Å)", "Zn": "1 O at 1.86 Å and 3 Au (2 at 2.55 and 1 at 2.69 Å)", "O": "1 Zn at 1.86 Å and 5 Cs (1 at 2.93, 2 at 3.01 and 2 at 3.02 Å) [OZnCs₅ octahedron, angles 77 to 103°]"}, "shortest_distances_of_other_pairs_Å": {"Au–Au": 3.43, "Cs–Au": 3.43, "Cs–Zn": 3.54, "Cs–Cs": 3.74, "Zn–Zn": 3.97}, "lowest_mixture_of_other_formulas": [{"formula": "Cs4ZnO3", "space_group": "P2_1/c", "share_of_atoms": 0.533, "formation_energy_eV_per_atom": -1.415, "structure_is_from": "the Materials Project"}, {"formula": "CsAu3Zn2", "space_group": "Cmcm", "share_of_atoms": 0.24, "formation_energy_eV_per_atom": -0.314, "structure_is_from": "Alexandria"}, {"formula": "Cs5Au4", "space_group": "Pnma", "share_of_atoms": 0.12, "formation_energy_eV_per_atom": -0.295, "structure_is_by_analogy": true}, {"formula": "CsAuZn2", "space_group": "R3m", "share_of_atoms": 0.107, "formation_energy_eV_per_atom": -0.197, "structure_is_from": "Alexandria"}], "energy_above_that_mixture_meV_per_atom": 31}, "notes_on_the_results": {"notes": ["DFT reaches this structure both by itself and after a learned potential has taken the relaxation's first steps. No distortion of lower symmetry was looked for, except any that an order of spins or orbitals brings, so the crystal may be unstable against one.", "The crystal's relaxation moved far from the starting structure.", "The strongest bonds, judged by their lengths, form a three-dimensional network only if contacts that aren't among the listed neighbours are counted too, of which the shortest is Cs–Au at 3.55 Å.", "No lower state came from starting with parallel spins.", "Its electrons could fill whole bands, but these overlap the next by at least 1.89 eV."], "on_the_method": {"known_error": "On compounds with a large volume per atom in our tests, it missed measured formation enthalpies by 0.06 eV per atom and volumes by 1.7% on average. Its competing phases and elements may have used any of our builds. Put on one zero, their energies agreed within 0.13 meV per atom in nine of ten, but about one magnetic run in fifty ended in another state."}}, "run_times": {"relaxation_and_ground_state": ["The learned potential PET-MAD, first guess at the structure, which DFT may not use (10 atoms): 13 s on 4 vCPUs (Intel Xeon).", "r²SCAN+rVV10 single point, 3 runs (10 atoms): from 15 s (120 k-points, light settings) to 26 s (36 k-points, spin-polarised) on 4 vCPUs (Intel Xeon), summing to 64 s.", "r²SCAN+rVV10 single point, 3 runs (10 atoms): from 7 s (320 k-points) to 11 s (120 k-points, spin-polarised, light settings) on 16 vCPUs, summing to 28 s.", "r²SCAN+rVV10 relaxation, 4 runs (10 atoms): from 13 s (50 k-points, 11 steps) to 47 s (320 k-points, 6 steps) on 16 vCPUs, summing to 93 s.", "r²SCAN+rVV10 single point with band energies (10 atoms, 168 k-points, bands at 234 k-points): 27 s on 16 vCPUs (Intel Xeon).", "r²SCAN+rVV10 single point with density of states (10 atoms, 72 k-points, 576-point k-mesh for the density of states): 12 s on 16 vCPUs (Intel Xeon).", "r²SCAN+rVV10+SOC single point with density of states (10 atoms, 72 k-points, 576-point k-mesh for the density of states): 45 s on 16 vCPUs (Intel Xeon).", "Together these used 60 vCPU-minutes."]}}